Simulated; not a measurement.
{"formula": "TmCd", "space_group": "Pm-3m", "property": "the elastic constants, and the bulk, shear and Young's moduli", "method": {"name": "small strains, starting from the crystal as relaxed in OFR2", "program": "VASP 6.6.1", "run_in": "OFR2", "as_run": ["VASP strained the relaxed crystal, in OFR2."], "in_general": "The cell is strained slightly along each independent direction, its atoms are relaxed, and the elastic constants are read from the stresses, in the ground state's own method and magnetic order. The moduli are Hill's means for a dense polycrystal at 0 K. They say how a perfect crystal gives at first, and nothing of when it yields or breaks. Our DFT code, VASP or ABINIT gives the forces and stresses, and our own scripts fit the constants to them. Outside our DFT code they also relax the atoms, and they correct VASP's stress for its cutoff.", "caveats": ["Our PAW files hold the 4f electrons of Tm in the core, as those of a trivalent ion, so its 4f moments and levels are left out unless a method treats that shell by name."]}, "notes": ["VASP strained the relaxed crystal, in OFR2."], "caution": "Some of these results are doubtful; see the notes after them.", "structure": {"cell": {"a": 3.638}, "sites": [["Tm", "1a", 0, 0, 0], ["Cd", "1b", 0.5, 0.5, 0.5]], "relaxed_in": "OFR2", "starting_structure": "a measured one from the Crystallography Open Database"}, "values": {"bulk_modulus_in_GPa": 69, "shear_modulus_in_GPa": 32, "Young's_modulus_in_GPa": 84}, "notes_on_the_results": {"notes": ["Elastic constants in GPa (atoms relaxed under strains of about 2%): C₁₁ = 90.5, C₁₂ = 58.3, C₄₄ = 51.3.", "A polycrystal, by Hill's mean: bulk modulus 69.0 GPa, shear modulus 32.3 GPa, Young's modulus 83.8 GPa, Poisson's ratio 0.30. The crystal is so anisotropic that the mean is only a rough guide, since Reuss's and Voigt's bounds put the shear modulus between 27.4 and 37.2 GPa."]}, "run_times": {"this_calculation": ["The learned potential PET-OMat, finite-difference Hessian to precondition DFT's relaxation, 2 runs (2 atoms): 1 s each on 4 vCPUs (AMD EPYC).", "VASP, OFR2 relaxation in a fixed cell for the elastic constants, 2 runs (2 atoms, 22×22×22 k-mesh, 1 step): 3.5 to 5.1 min each on 32 vCPUs (AMD EPYC).", "Together these used 4.6 vCPU-hours."]}}